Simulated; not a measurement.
{"formula": "KCaI2Br", "space_group": "P2_1/m", "property": "Bader charges", "method": {"name": "r²SCAN+rVV10, with Bader's analysis of the density", "program": "our DFT code", "known_error": "In our tests on over 100 crystals, our DFT code's and VASP's mean charges of an element differed by 0.01 e in the median, and by about 0.3 e at most, in perchlorates, where our DFT code's match a calculation with all the electrons."}, "notes": ["A Bader charge is not an oxidation state: in a salt it's usually smaller, and in an alloy it also counts how the atoms share the space.", "Our own script averages the atoms' charges, and gives any maximum of the density on a bond between two like atoms of a non-metal or metalloid to those atoms.", "The values leave out spin–orbit coupling.", "The remaining notes are on the crystal's structure and ground state.", "The gap of a halide in r²SCAN+rVV10 is typically 25 to 35% too narrow, by our tests.", "With spin–orbit coupling a gap in r²SCAN+rVV10 is usually too narrow, so it needn't be nearer the real one than the gap without."], "values": {"mean_charges_e": {"K": 0.85, "Ca": 1.53, "I": -0.79, "Br": -0.81}, "mean_basin_volumes_Å3": {"K": 22.7, "Ca": 14.6, "I": 52.9, "Br": 45.2}}, "structure": {"cell": {"a": 9.068, "b": 4.608, "c": 9.467, "beta": 98.96}, "sites": [["K", "2e", 0.1979, 0.25, 0.3786], ["Ca", "2e", 0.3334, 0.25, 0.8366], ["I", "2e", 0.5982, 0.25, 0.3664], ["I", "2e", 0.6912, 0.25, 0.9369], ["Br", "2e", 0.0434, 0.25, 0.6945]], "relaxed_in": "r²SCAN+rVV10", "starting_structure": "a calculated one from the Alexandria database"}, "ground_state": {"method": "r²SCAN+rVV10", "program": "our DFT code", "energy_above_hull_meV_per_atom": 43, "magnetic_order": "none"}, "notes_on_the_results": {"notes": ["The basins leave out 4% of the cell, where the density is under 0.001 electrons per bohr³."]}, "run_times": {"this_property": ["Our DFT code, r²SCAN+rVV10 single point with Bader charges (10 atoms, 96 k-points): 18 s on 16 vCPUs (Intel Xeon)."]}}